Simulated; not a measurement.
{"formula": "AgBi4S7", "space_group": "Cm", "property": "plasma frequency and Fermi velocity", "method": {"name": "r²SCAN+rVV10", "program": "The DFT code and BoltzTraP2 26.3.1", "known_error": "In our tests on 28 metals, its plasma frequencies missed the measured ones by 13% in the median and were mostly too high, most of all in the magnets Fe and FeSn, at 1.7 and 2.6 times the measured."}, "notes": ["BoltzTraP2 interpolated the bands from 574 irreducible k-points. The sums over the Fermi surface are at 300 K, without spin–orbit coupling. The plasma frequency is Drude's, unscreened. All electrons are taken to have one mean free path λ, which isn't calculated. Correlations that make electrons heavier are left out."], "values": {"plasma_frequency_eV": 1.72, "rms_fermi_velocity_1e5_m_per_s": 2.81, "resistivity_times_mean_free_path_1e-16_ohm_m2": 49.6, "lowest_plasma_frequency_eV": 0.77, "highest_plasma_frequency_eV": 2.1, "resistivity_times_mean_free_path_along_best_axis_1e-16_ohm_m2": 32.3, "resistivity_times_mean_free_path_along_worst_axis_1e-16_ohm_m2": 206}, "structure": {"cell": {"a": 13.027, "b": 3.975, "c": 11.762, "beta": 105.43}, "sites": [["Ag", "2a", 0, 0, 0], ["Bi", "2a", 0.0961, 0, 0.4267], ["Bi", "2a", 0.2437, 0, 0.8641], ["Bi", "2a", 0.4074, 0, 0.5913], ["Bi", "2a", 0.7652, 0, 0.1775], ["S", "2a", 0.06, 0, 0.6441], ["S", "2a", 0.1242, 0, 0.1955], ["S", "2a", 0.3762, 0, 0.075], ["S", "2a", 0.4396, 0, 0.3767], ["S", "2a", 0.6328, 0, 0.96], ["S", "2a", 0.7548, 0, 0.4769], ["S", "2a", 0.8687, 0, 0.8071]], "relaxed_in": "r²SCAN+rVV10", "starting_structure": "a calculated one from the Alexandria database"}, "ground_state": {"method": "r²SCAN+rVV10", "program": "dft", "energy_above_hull_meV_per_atom": 46, "magnetic_order": "none"}, "notes_on_the_results": {"notes": ["The plasma frequency is 2.10 eV at 2° from a, 1.96 along b and 0.77 at 2° from the normal to the ab plane, with a root mean square of 1.72. On their own k-mesh, these sums have 0.35 states per eV and atom at the Fermi level.", "The resistivity times λ is 32.3 × 10⁻¹⁶ Ω m² along a, 40.5 along b and 206 normal to the ab plane, with a harmonic mean of 49.6.", "The remaining notes are on the crystal's structure and ground state.", "The ground state's Fermi level lies about 0.4 eV below a gap of about 0.9 eV, with 1 hole between them for every 12 atoms."]}, "run_times": {"this_property": ["r²SCAN+rVV10 single point with band energies, 5 runs (12 atoms, 160 k-points): from 13 s (bands at 82 k-points) to 72 s (bands at 574 k-points) on 16 vCPUs, summing to 3.7 min.", "BoltzTraP2, band interpolation and Boltzmann transport, 3 runs (12 atoms, 3 bands): from 2 s (82 irreducible k-points) to 3 s (574 irreducible k-points) on 4 vCPUs, summing to 7 s.", "Together these used 60 vCPU-minutes."]}}